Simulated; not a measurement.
{"formula": "MnNbVO6", "space_group": "Pca2_1", "property": "Bader charges", "method": {"name": "r²SCAN+U (U = 1.7 eV on Mn and 1 eV on V), with Bader's analysis of the density", "program": "our DFT code", "known_error": "In our tests on over 100 crystals, our DFT code's and VASP's mean charges of an element differed by 0.01 e in the median, and by about 0.3 e at most, in perchlorates, where our DFT code's match a calculation with all the electrons."}, "notes": ["Sites are numbered by element in the order of the structure's list, and are given only where an element's atoms differ by 0.05 e or more.", "A Bader charge is not an oxidation state: in a salt it's usually smaller, and in an alloy it also counts how the atoms share the space.", "Our own script averages the atoms' charges, and gives any maximum of the density on a bond between two like atoms of a non-metal or metalloid to those atoms.", "The remaining notes are on the crystal's structure and ground state.", "In our tests on oxides of divalent Mn or Ni, the gap in r²SCAN with a U was mostly too narrow, by up to 1.8 eV.", "r²SCAN+U can choose the wrong magnetic order, or give one to a crystal that really has none."], "caution": "The crystal's structure or ground state is in some doubt; see the notes after the results.", "values": {"mean_charges_e": {"Mn": 1.66, "Nb": 2.84, "V": 2.34, "O": -1.14}, "charges_of_unlike_sites_e": {"O1": -1.07, "O2": -1.03, "O3": -1.25, "O4": -1.17, "O5": -1.22, "O6": -1.1}, "mean_basin_volumes_Å3": {"Mn": 9.4, "Nb": 9.2, "V": 6.6, "O": 12.4}}, "structure": {"cell": {"a": 5.678, "b": 14.094, "c": 4.964}, "sites": [["Mn", "4a", 0.0657, 0.2371, 0], ["Nb", "4a", 0.0604, 0.592, 0.0067], ["V", "4a", 0.0702, 0.9177, 0.9932], ["O", "4a", 0.1075, 0.9958, 0.6443], ["O", "4a", 0.1234, 0.1581, 0.355], ["O", "4a", 0.1282, 0.5057, 0.3312], ["O", "4a", 0.1393, 0.3242, 0.6607], ["O", "4a", 0.1497, 0.6569, 0.6841], ["O", "4a", 0.1559, 0.855, 0.2842]], "relaxed_in": "r²SCAN+U (U = 1.7 eV on Mn and 1 eV on V)", "starting_structure": "a calculated one from the Open Quantum Materials Database"}, "ground_state": {"method": "r²SCAN+U", "program": "our DFT code", "energy_above_hull_meV_per_atom": 11, "magnetic_order": "ferromagnetic", "kind_of_order_is_decided_in_this_method": false}, "notes_on_the_results": {"notes": ["The remaining notes are on the crystal's structure and ground state.", "The magnetic order is undecided, since the lowest states are too close to rank with confidence."]}, "run_times": {"this_property": ["Our DFT code, r²SCAN+U single point with Bader charges (36 atoms, 100 k-points, spin-polarised): 1.7 min on 16 vCPUs (AMD EPYC)."]}}